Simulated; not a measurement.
{"formula": "Pt2RhSn", "space_group": "P4/mmm", "property": "Bader charges", "method": {"name": "r²SCAN, with Bader's analysis of the density", "program": "our DFT code", "known_error": "In our tests on over 100 crystals, our DFT code's and VASP's mean charges of an element differed by 0.01 e in the median, and by about 0.3 e at most, in perchlorates, where our DFT code's match a calculation with all the electrons."}, "notes": ["A Bader charge is not an oxidation state: in a salt it's usually smaller, and in an alloy it also counts how the atoms share the space.", "Our own script averages the atoms' charges, and gives any maximum of the density on a bond between two like atoms of a non-metal or metalloid to those atoms.", "Electrons between the atoms, as in an electride, count as an atom's unless the density has a maximum there.", "The values leave out spin–orbit coupling."], "values": {"mean_charges_e": {"Pt": -0.5, "Rh": -0.14, "Sn": 1.14}, "mean_basin_volumes_Å3": {"Pt": 17.3, "Rh": 15.1, "Sn": 13.6}}, "structure": {"cell": {"a": 3.953, "c": 4.057}, "sites": [["Pt", "2e", 0, 0.5, 0.5], ["Rh", "1a", 0, 0, 0], ["Sn", "1c", 0.5, 0.5, 0]], "relaxed_in": "r²SCAN", "starting_structure": "a calculated one from the Open Quantum Materials Database"}, "ground_state": {"method": "r²SCAN", "program": "our DFT code", "energy_above_hull_meV_per_atom": 0, "magnetic_order": "none"}, "repeats": [{"of": "Bader's analysis", "report": ["The program critic2 divided VASP's r²SCAN density of our DFT code's structure among the atoms by Bader's method.", "Bader charges, in e, as each element's mean: Pt −0.50, Rh −0.15 and Sn +1.15."]}], "run_times": {"this_property": ["Our DFT code, r²SCAN single point with Bader charges (4 atoms, 3,168 k-points): 13 s on 4 vCPUs (AMD EPYC)."]}}